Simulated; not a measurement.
{"formula": "Mg2Si", "space_group": "Fm-3m", "property": "point defect", "of": {"defect": "Li on Mg's site"}, "method": {"name": "DD-RSH-CAM supercell at one k-point, with the atoms relaxed from where r²SCAN left them after a search in PBEsol, and corrected for its size, with r²SCAN's changes of energy in a larger supercell of 108 atoms", "program": "VASP 6.6.1, with our DFT code for the band gap and the permittivities, and pydefect 0.10.1 for the correction", "known_error": "Four deep acceptors' levels were 0.4 to 1.2 eV deeper than measured; those tests had no larger supercell and no relaxation in the hybrid."}, "notes": ["Charges from +1 to −1 were calculated, in a supercell of 48 atoms whose images lie 11.0 Å apart. There, at one mean-value k-point, away from Γ, VASP relaxed six defect structures with PBEsol, and then, with r²SCAN, the best at each charge that the defect held. A relaxation stops, often at its first step in the second functional, once it is predicted to gain under 4 meV more in the first or 8 meV in the second, and that gain is counted. One that runs out of steps may have up to 50 meV left. The size correction (after Kumagai and Oba) uses a static permittivity of 19.7.", "Only the nearest neighbours are listed, so longer bonds may be left out.", "A shallow level's depth isn't the hybrid's own, since the model takes its mass and permittivity from the study in r²SCAN."], "caution": "Some of these results are doubtful; see the notes after them.", "values": {"host_band_gap_eV": 0.54, "stable_charges": [0, -1], "transition_levels": [{"charges": "0/-1", "above_valence_band_eV": 0.03, "below_conduction_band_eV": 0.52, "kind": "shallow acceptor"}]}, "structure": {"cell": {"a": 6.338}, "sites": [["Mg", "8c", 0.25, 0.25, 0.25], ["Si", "4a", 0, 0, 0]], "relaxed_in": "r²SCAN", "starting_structure": "a measured one from the Crystallography Open Database"}, "ground_state": {"method": "r²SCAN", "program": "our DFT code", "energy_above_hull_meV_per_atom": 0, "magnetic_order": "none"}, "notes_on_the_results": {"notes": ["VASP then relaxed the perfect cell and two of the defect's structures in DD-RSH-CAM, on the same lattice. The perfect cell's atoms hardly moved. The valence-band top is the perfect cell's highest level, moved by r²SCAN's step from its k-point to the true top, and the gap of 0.5 eV is DD-RSH-CAM's by our DFT code. DD-RSH-CAM's share of exact exchange falls from 100% at short range to 8% at long range, which is the inverse of the crystal's electronic permittivity, and is half way between at 0.4 Å.", "With r²SCAN, VASP also relaxed the states that are stable or nearly so in a larger supercell, of 108 atoms whose images lie 14.2 Å apart, and corrected them likewise. That changed their energies by −0.04 eV at −1. DD-RSH-CAM wasn't run in that cell, and its energies at those charges are given the same changes.", "As the Fermi level rises through the gap, the defect's charge goes from 0 to −1. (0/−1) is shallow: no deeper state of its hole was found, and a hydrogen-like model with a calculated band mass of 0.71 free-electron masses binds it by roughly 0.025 eV. No positive state was found to be stable in the gap.", "Counting from the valence-band top, the study from r²SCAN's energies, in HSE06's gap of 0.6 eV, has (0/−1) shallow, about 0.025 eV from the valence-band top by a hydrogen-like model.", "At a charge of −1, it has 4 Si at 2.77 Å and 6 Mg at 3.11 Å, where Mg had 4 Si at 2.74 Å and 6 Mg at 3.17 Å.", "In DD-RSH-CAM some of the charge is in a band at a charge of 0, so that state is left out.", "The defect's own relaxation in DD-RSH-CAM gained 0.00 eV at −1.", "These further numbers aren't settled. A state at a charge of 0 isn't counted, since some of the charge is in a band. If it is counted, then by DD-RSH-CAM's own states, at 0 and −1, (0/−1) lies 0.19 eV inside the valence band. The energy of so spread a hole depends on the cell. At its one k-point, the perfect crystal's highest filled level lies 0.47 eV below the valence-band top, and the hole gains up to 0.15 eV by exchange with itself.", "The remaining notes are on the crystal's structure and ground state.", "In r²SCAN, a gap as narrow as this crystal's is often half the real one, or less."]}, "run_times": {"this_property": ["Our DFT code, r²SCAN DFPT permittivity and Born charges with their ground state (3 atoms, 6×6×6 k-mesh, 9×9×9 k-mesh for the density and further k-points of its own for the field's response): 15 s on 4 vCPUs (AMD EPYC).", "Our DFT code, RPA@r²SCAN dielectric matrix at one q-point with its ground state (3 atoms, 2×2×2 k-mesh, 571 empty bands, 150 eV screening cutoff): 3 s on 4 vCPUs (AMD EPYC).", "Our DFT code, DD-RSH-CAM single point (3 atoms, 6×6×6 k-mesh): 5 s on 16 vCPUs (AMD EPYC).", "Our DFT code, DD-RSH-CAM's screened stand-in single point with band energies (3 atoms, 6×6×6 k-mesh, bands at 1 k-point): 6 s on 16 vCPUs (AMD EPYC).", "Our DFT code, r²SCAN single point (3 atoms, 5×5×5 k-mesh): 4 s on 4 vCPUs (AMD EPYC).", "Our DFT code, HSE06 single point with band energies (3 atoms, 6×6×6 k-mesh, bands at 1 k-point): 7 s on 16 vCPUs (AMD EPYC).", "Our DFT code, r²SCAN single point with band energies (3 atoms, 7×7×7 k-mesh, bands at 4 k-points): 4 s on 4 vCPUs (AMD EPYC).", "Our DFT code, r²SCAN DFPT Γ-point phonons, permittivity and Born charges with their ground state (3 atoms, 6×6×6 k-mesh, 9×9×9 k-mesh for the density and further k-points of its own for the field's response): 16 s on 4 vCPUs (AMD EPYC).", "pydefect, finite-size charge corrections, 7 runs: 2 to 3 s each on 4 vCPUs, summing to 19 s.", "Its runs, timed or not, include those on the perfect crystal, and the semilocal search for the defect's structures."]}}